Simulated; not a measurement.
{"step": "Rh(acac)2* → Rh(CH3C(O)CHC(CH2)O)(acac)* + H*", "abbreviations": {"acac": "acetylacetonate, C5H7O2"}, "face": "Rh(211)", "about": "Part of a network of reactions for the thermal atomic layer deposition of Rh on itself. The slab was cut from the crystal at rev-vdW-DF2's lattice (a = 3.811 Å), and is 8.4 Å thick, with its lowest 50% of atoms held. It has (111) terraces three atoms wide, between (100) steps. In rev-vdW-DF2's tests of this slab with Cl, CO and an adatom, a finer k-mesh than the energies' moved an energy of adsorption by up to 0.02 eV (1.3%), a wider cell (where the site was the same) by 0.006 eV (0.4%), and more held layers by 0.03 eV (1.7%), where the percentages are of those energies' mean size. The clean slab has no moment in rev-vdW-DF2, but r²SCAN+rVV10 has a magnetic state that is 2 meV an atom lower, which isn't used.", "method": "Plane-wave PAW DFT in our DFT code. rev-vdW-DF2 made the structures and vibrations, from starts that learned potentials proposed, and r²SCAN+rVV10, optB88-vdW and RPBE are single points on those structures. optB88-vdW is close kin to rev-vdW-DF2, so their agreement shows little, and RPBE has no dispersion, so it binds large fragments too weakly. A star marks what is adsorbed. Each fragment is alone in its cell on a clean face, where a film that grows is crowded and rough. Energies are electronic, with no zero-point energy unless they say so. The slab is Rh120, with its lowest 60 atoms held, in a cell of 1.78 nm² by 27.5 Å, with a dipole correction. Its k-mesh is 2×2 shifted for structures and 2×2 shifted for energies, which are extrapolated from a Gaussian smearing of 0.2 eV. Each energy had a search for lower electronic states. rev-vdW-DF2's also tested for a magnet, and the other methods have spin only where it found one. Wavenumbers are with the slab held still, so by the reduced mass the stretch of a bond to one of its atoms is too low, by up to about half where that atom is much the lighter. Reactants and products are each at their lowest found, and apart, from runs that aren't among those timed here. Atoms count as bonded within 1.22 times the sum of their covalent radii plus 0.1 Å, and hollows of different stacking aren't told apart.", "search": "The learned potential PET-MAD began 18 scans and 40 guesses with the bonds half made, and refined the lowest, which it also tried at 24 other places. Another learned potential climbed from 32 copies of the lowest tops. DFT tried 3 of the lowest paths, and a lower one may exist. Moves between sites and conformers are taken to be faster than the step. One calculator jumped between all these structures, which is the likely cause of any warning on its trajectory's energy.", "known_errors": ["Against 15 barriers of small molecules on Ru, Rh, Ir and NiAl, derived from measurements (three are those of functionals that match molecular beams, one of them RPBE), the mean absolute error was 0.41 eV (46% of the mean size) in rev-vdW-DF2, 0.50 (55%) in r²SCAN+rVV10, 0.35 (39%) in optB88-vdW and 0.16 (18%) in RPBE. On average rev-vdW-DF2 put the 7 from the gas 0.56 eV (77%) too low, the 5 splittings on the surface 0.29 eV (31%) too low and the 3 recombinations 0.28 eV (22%) too high. In rev-vdW-DF2, 29 differences between them of over 0.2 eV (0.87 on average) were 58% off, and 86% had the right sign. So rev-vdW-DF2 missed our pass mark (0.2 eV and 25%, with differences under 50% off and 85% right in sign). RPBE met it. Trends between faces are barely tested. No measured case had a halogen, a precursor or a large ligand, or was on Mo or a silicide.", "In all 26 whole reactions that were checked against tabulated enthalpies (of metal halides, carbonyls and RuO₄), all four methods put the way from the gaseous precursor to the film too far uphill, by a mean 1.6 to 1.9 eV a molecule (47% to 57% of the mean size). Their spread doesn't show this error, and how it's shared among the steps is unknown.", "A random 162 steps were searched again on PET-MAD alone, about three times as hard and from another seed. In rev-vdW-DF2 its top was over 0.1 eV lower (about 14% of a typical barrier) in 24, and that much higher in 11. Only 10 of the lower ones were converged saddles that lead to the products, and those were at most 0.5 eV lower.", "As a test of the program alone, VASP made r²SCAN+rVV10 single points on the same structures for 1099 steps of smaller fragments without spin. Its barriers differed from our DFT code's by a mean 0.004 eV (0.6% of their mean size), and by at most 0.03."], "outcome": "The top is a saddle that was converged on DFT's forces, with a negative curvature along its mode. DFT relaxations from its two sides gave the structures before and after it. Those could stop at 0.05 eV/Å, so either may be a shelf and no true minimum.", "top_above_the_reactants_eV": {"rev-vdW-DF2": 0.47, "r²SCAN+rVV10": 0.31, "optB88-vdW": 0.49, "RPBE": 0.76, "range": "0.45 eV, 89% of their mean size (0.18 eV without RPBE)"}, "reaction_energy_eV": {"rev-vdW-DF2": -0.29, "r²SCAN+rVV10": -0.45, "optB88-vdW": -0.24, "RPBE": 0.0, "range": "0.45 eV, 184% of their mean size (0.21 eV without RPBE)", "signs": "too near zero to tell"}, "rates": {"about": "By transition-state theory, at kT/h over the highest in free energy of the top and the two sides, with no tunnelling, diffusion or count of equivalent paths. Where two fragments meet, a constant is per site, and is to be multiplied by both coverages. The adsorbate's atoms vibrate harmonically on a rigid slab, with imaginary modes and those under 50 cm⁻¹ raised to that, which understates the entropy of what is loosely bound.", "°C": [200, 300, 400], "forward": {"rev-vdW-DF2_zero_point_change_to_the_top_eV": -0.11, "rev-vdW-DF2_prefactor_over_the_top_at_300_°C_per_s": "1.7e+11", "log10_rate_constant_per_s": {"rev-vdW-DF2": [7.5, 8.1, 8.6], "r²SCAN+rVV10": [9.2, 9.5, 9.7], "optB88-vdW": [7.3, 8.0, 8.4], "RPBE": [4.4, 5.5, 6.4], "range": [4.8, 4.0, 3.3], "range_without_RPBE": [1.9, 1.5, 1.3]}}, "backward": {"rev-vdW-DF2_zero_point_change_to_the_top_eV": 0.02, "rev-vdW-DF2_prefactor_over_the_top_at_300_°C_per_s": "3.4e+11", "log10_rate_constant_per_s": {"rev-vdW-DF2": [3.2, 4.6, 5.6], "r²SCAN+rVV10": [3.1, 4.6, 5.6], "optB88-vdW": [3.6, 5.0, 5.9], "RPBE": [3.2, 4.6, 5.6], "range": [0.5, 0.4, 0.3], "range_without_RPBE": [0.5, 0.4, 0.3]}}}, "in_rev-vdW-DF2": {"apart": {"Rh(acac)2*": "Rh to 5 Rh; C to 1 Rh (×4); O to 1 Rh (×2)", "Rh(CH3C(O)CHC(CH2)O)(acac)*": "Rh to 5 Rh; C to 1 Rh (×5); O to 1 Rh (×3)", "H*": "H to 2 Rh"}, "along_the_path": {"before": {"eV_against_the_top_on_the_structures_mesh": -0.11, "parting_C2–H3_Å": 1.16, "bonded": "Rh to 1 Rh; C to 1 Rh (×6); H to 1 Rh; O to 1 Rh"}, "top": {"eV_against_the_top_on_the_structures_mesh": 0.0, "parting_C2–H3_Å": 1.45, "bonded": "Rh to 1 Rh; C to 1 Rh (×6); H to 1 Rh; O to 1 Rh"}, "after": {"eV_against_the_top_on_the_structures_mesh": -0.5, "parting_C2–H3_Å": 2.49, "bonded": "Rh to 1 Rh; C to 1 Rh (×5); H to 3 Rh; O to 1 Rh"}}, "at_the_top": {"bonds_to_the_slab_Å": {"Rh1–Rh(s)": [2.58], "C2–Rh(s)": [2.23], "H3–Rh(s)": [1.7], "C6–Rh(s)": [2.44], "C8–Rh(s)": [2.17], "C20–Rh(s)": [2.18], "O21–Rh(s)": [2.17], "C22–Rh(s)": [2.16], "C24–Rh(s)": [2.25]}, "own_bonds_Å": {"C2–C6": 1.47, "Rh1–O7": 1.98, "C6–O7": 1.29, "C6–C8": 1.47, "C8–C10": 1.44, "C10–C11": 1.5, "Rh1–O15": 2.01, "C10–O15": 1.28, "C16–C20": 1.51, "Rh1–O21": 2.04, "C20–O21": 1.34, "C20–C22": 1.46, "C22–C24": 1.44, "C24–C25": 1.51, "Rh1–O29": 1.99, "C24–O29": 1.31}, "bader_charge_e": -0.41, "bader_charges_e": {"Rh1": 0.95, "C2": -0.1, "C6": 0.7, "O7": -1.04, "C8": -0.12, "C10": 0.76, "C11": -0.01, "O15": -1.07, "C16": 0.03, "C20": 0.54, "O21": -0.99, "C22": -0.1, "C24": 0.65, "C25": -0.0, "O29": -1.03}, "work_function_eV": {"clean": 5.14, "with_it": 4.26}, "d_band_centre_of_the_bonded_atoms_when_clean_eV": -1.65, "largest_move_of_a_slab_atom_Å": 0.11, "wavenumbers_cm-1": "782i 50 59 69 86 95 110 120 137 151 163 189 192 206 237 249 250 263 270 280 302 319 335 339 360 385 409 416 442 445 450 543 553 576 619 631 652 687 748 816 853 858 875 913 924 951 973 977 990 994 997 1035 1100 1130 1146 1197 1226 1282 1326 1327 1336 1348 1369 1372 1387 1398 1403 1407 1413 1413 1419 1438 1443 1656 2661 2893 2914 2935 2950 2971 2987 2990 2995 3022 3029 3046 3073", "structure_Å": "Rh1 0.00 0.00 1.91; C2 -3.53 -2.34 2.33; H3 -3.59 -3.40 1.35; H4 -4.56 -2.14 2.66; H5 -3.01 -3.06 2.97; C6 -2.70 -1.16 2.06; O7 -1.42 -1.37 2.05; C8 -3.31 0.17 2.03; H9 -4.29 0.22 2.54; C10 -2.57 1.40 2.09; C11 -3.26 2.68 2.51; H12 -4.35 2.58 2.51; H13 -2.94 3.51 1.85; H14 -2.93 2.94 3.53; O15 -1.31 1.52 1.90; C16 3.67 2.20 2.68; H17 3.26 3.20 2.49; H18 3.74 2.05 3.78; H19 4.69 2.15 2.26; C20 2.79 1.13 2.08; O21 1.48 1.40 2.06; C22 3.30 -0.23 2.02; H23 4.38 -0.32 2.17; C24 2.53 -1.44 2.21; C25 3.25 -2.70 2.63; H26 2.84 -3.59 2.08; H27 3.03 -2.93 3.69; H28 4.34 -2.63 2.50; O29 1.23 -1.50 2.34; Rh(s) 0.38 -0.08 -0.64; Rh(s) -3.65 -2.26 0.10; Rh(s) -4.18 0.39 0.05; Rh(s) 2.24 1.69 0.05; Rh(s) 2.87 -0.97 0.04"}}, "notes": ["Whatever has over nine atoms other than H is in a wider cell than the rest. Each energy is taken against its own cell's clean slab."], "run_times": ["a search for a fragment's poses with the learned potential PET-MAD (149 atoms): 1,575 s on 16 vCPUs (AMD EPYC).", "a search for a step's saddles with the learned potential PET-MAD (149 atoms): 1,076 s on 16 vCPUs (AMD EPYC).", "rev-vdW-DF2 search for a saddle and its ends in our DFT code, with the learned potential PET-MAD choosing the steps (149 atoms): 3,855 s on 16 vCPUs (Intel Xeon).", "rev-vdW-DF2 relaxation of a slab in our DFT code (120 atoms): 124 s on 16 vCPUs (AMD EPYC).", "rev-vdW-DF2 single point on a slab in our DFT code, with a search for lower electronic states, 3 runs (120 to 149 atoms): 92 to 717 s each on 16 vCPUs (AMD EPYC).", "r²SCAN+rVV10 single point on a slab in our DFT code, with a search for lower electronic states, 2 runs (120 to 149 atoms): 231 to 376 s each on 16 vCPUs (AMD EPYC).", "optB88-vdW single point on a slab in our DFT code, with a search for lower electronic states, 2 runs (120 to 149 atoms): 150 to 420 s each on 16 vCPUs (AMD EPYC, Intel Xeon).", "RPBE single point on a slab in our DFT code, with a search for lower electronic states, 2 runs (120 to 149 atoms): 76 to 105 s each on 16 vCPUs (AMD EPYC).", "searches for saddles and their ends with a learned potential, and not DFT (149 atoms): 37 s on one shared H100.", "rev-vdW-DF2 force constants of an adsorbate by finite differences in our DFT code, 5 runs (149 atoms): 1,961 to 6,962 s each on 16 vCPUs (AMD EPYC, Intel Xeon)."]}